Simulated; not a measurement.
{"material": "La₀.₅Y₀.₅ScO₃/CaHfO₃ on La₀.₅Y₀.₅ScO₃(001)", "family": "junctions of perovskite oxides", "design": {"substrate": "La0.5Y0.5ScO3", "face": "001", "first": "La0.5Y0.5ScO3", "second": "CaHfO3"}, "junction": "La₀.₅Y₀.₅ScO₃/CaHfO₃ on La₀.₅Y₀.₅ScO₃(001)", "structure": "perovskite", "substrate": "La₀.₅Y₀.₅ScO₃", "face": "(001)", "method": {"program": "dft", "version": "0.2.0 for most permittivities and relaxations of superlattices", "settings": "PAW at 520 eV. Each layer is relaxed in r²SCAN as a strained bulk crystal. Its band edges are those of a dielectric-dependent hybrid, which is PBE0 with its share of exact exchange set once to the inverse of the layer's electronic permittivity in r²SCAN. r²SCAN adds the shifts from a finer k-mesh and from spin–orbit coupling. The potentials at the atoms of an r²SCAN superlattice line up the two layers, whose middles are held while the interfaces relax, and the barriers are the mean of its two interfaces'."}, "check_against_measurements": {"summary": "The barrier for holes was compared with five measured junctions (Schafranek et al., 2011; Treske et al., 2015; Baniecki et al., 2017; Kim et al., 2019; Hoffmann et al., 2026), which are too few for a verdict. Two of the five are photoemission values that their authors think 0.3 and 0.4 eV too small, and two more junctions were left out since laboratories disagree. Its mean error was 0.58 eV in a value, more than the measured values' mean size of 0.34 eV, and 0.43 eV in a change between two junctions, which beats predicting no change (0.73 eV) only through one of the five. Two barriers calculated as 1.1 eV were measured as 0.16 and 0.30 eV, and one calculated as −0.54 eV as 0.15 eV. HSE06, which hadn't been chosen beforehand, did better on the same five, with 0.37 eV in a value and 0.16 eV in a change. The barrier for electrons did worse than predicting no change, with a mean error of 1.2 eV on six junctions, whose values were derived from valence offsets and gaps, or from tunnelling fits that their authors call underestimates (Kim et al., 2017 and 2019; Cho et al., 2021). Alloys and the gaps are unchecked.", "properties": {"barrier for holes": {"bar": "missed, with too few cases, an error in a change of 0.43 eV, against a bar of 0.35 and 0.73 for predicting no change, and an error in a value of 0.58 eV, against a bar of 0.17", "least_change_taken_as_resolved": "0.75 eV"}}, "failed": {"barrier for electrons": "an error in a change of 0.83 eV, against a bar of 0.13 and 0.27 for predicting no change"}}, "warnings": "An alloy is one small ordered cell, the interfaces are undoped, and the atoms don't vibrate. Whether a layer could be grown, or would relax its strain, separate or take another structure, is untested. Each bulk layer keeps a centre of inversion, so a ferroelectric is calculated unpolarised. The superlattice's free planes can polarise. In five junctions with a titanate, barring their moves in the plane changed the r²SCAN line-up by up to 0.05 eV. Relaxed in the DFT code's r²SCAN, eleven alloys' lattice constants lay from 0.1% below to 0.8% above the interpolated ones, so an alloy's strains can be out by that much. Two B cations in equal amounts are in rock-salt order, whose gap may be far from a random alloy's. The layers share an AO plane at one interface and a BO₂ plane at the other, and the barriers are the mean of the two. Those planes leave no charge even where the cations' valences differ, so any electron gas is left out.", "definitions": "The barrier for electrons is the second layer's conduction edge less the first's, and that for holes is the first's valence edge less the second's. Of the four methods, the last is the result, and the only one that the check against measurements speaks of. The substrate only sets the lattice in the plane. Strain is positive under tension, against a lattice that in an alloy is interpolated linearly between calculated ones.", "barriers_from_the_first_layer_into_the_second_eV": {"r²SCAN": {"electrons": 0.106, "holes": 0.276}, "HSE06": {"electrons": -0.102, "holes": 0.29}, "dielectric-dependent hybrid": {"electrons": 0.006, "holes": 0.424}, "that hybrid with spin–orbit coupling": {"electrons": -0.028, "holes": 0.398}}, "calculated_alignment": "between straddling and staggered, as one barrier is under 0.1 eV", "layers": [{"material": "La₀.₅Y₀.₅ScO₃", "is_an_ordered_model_of_an_alloy": true, "strains_along_the_cell_vectors_in_the_plane_percent": [0.0, 0.0], "principal_strains_in_the_plane_percent": [0.0, 0.0], "strain_along_the_growth_percent": 0.28, "mean_bonds_A": {"Sc–O": 2.104}, "mean_B_O_B_angles_degrees": {"in the plane": 145.0, "across the plane": 142.2}, "electronic_permittivity_r2scan": 4.5, "share_of_exact_exchange": 0.222, "orbitals_of_the_edges_r2scan": {"valence": {"O 2p": 0.952, "La 5p": 0.012, "La 5d": 0.012, "Y 4d": 0.015}, "conduction": {"O 2p": 0.038, "Sc 3d": 0.688, "La 5d": 0.098, "La 4f": 0.153, "Y 4d": 0.023}}, "gap_eV": {"r²SCAN": 4.562, "HSE06": 5.861, "dielectric-dependent hybrid": 6.325, "that hybrid with spin–orbit coupling": 6.313}, "structure_before_relaxing_A": {"symbols": ["O", "O", "O", "O", "O", "O", "O", "O", "O", "O", "O", "O", "Sc", "Sc", "Sc", "Sc", "La", "Y", "La", "Y"], "cell": [[5.653, 0.0, 0.0], [0.0, 5.653, 0.0], [0.0, 0.0, 7.995]], "positions": [[1.271925, 1.554575, -0.199864], [4.098425, 1.271925, 0.199864], [1.554575, 4.381075, -0.199864], [4.381075, 4.098425, 0.199864], [0.282666, 0.0, 1.99875], [2.543834, 2.8265, 1.99875], [1.271925, 1.554575, 4.197364], [4.098425, 1.271925, 3.797636], [1.554575, 4.381075, 4.197364], [4.381075, 4.098425, 3.797636], [-0.282666, 0.0, 5.99625], [3.109166, 2.8265, 5.99625], [0.0, 0.0, 0.0], [2.8265, 2.8265, 0.0], [0.0, 0.0, 3.9975], [2.8265, 2.8265, 3.9975], [2.8265, 0.0, 1.99875], [0.0, 2.8265, 1.99875], [2.8265, 0.0, 5.99625], [0.0, 2.8265, 5.99625]]}, "structure_after_relaxing_A": {"symbols": ["O", "O", "O", "O", "O", "O", "O", "O", "O", "O", "O", "O", "Sc", "Sc", "Sc", "Sc", "La", "Y", "La", "Y"], "cell": [[5.653, 0.0, 0.0], [0.0, 5.653, 0.0], [0.0, 0.0, 8.017185]], "positions": [[1.106468, 1.728675, 7.497198], [3.967529, 1.140489, 0.43482], [1.685471, 4.512511, 7.582365], [4.546532, 3.924325, 0.519987], [0.558162, 0.320063, 2.004296], [2.11517, 2.987919, 2.004296], [1.106468, 1.728675, 4.52858], [3.967529, 1.140489, 3.573772], [1.685471, 4.512511, 4.443413], [4.546532, 3.924325, 3.488605], [5.094838, -0.320063, 6.012889], [3.53783, 2.665081, 6.012889], [-0.0, -0.0, 0.0], [2.8265, 2.8265, 0.0], [-0.0, -0.0, 4.008592], [2.8265, 2.8265, 4.008592], [2.876827, -0.260937, 2.004296], [-0.089984, 2.540312, 2.004296], [2.776173, 0.260937, 6.012889], [0.089984, 3.112688, 6.012889]]}}, {"material": "CaHfO₃", "is_an_ordered_model_of_an_alloy": false, "strains_along_the_cell_vectors_in_the_plane_percent": [0.21, 0.21], "principal_strains_in_the_plane_percent": [0.21, 0.21], "strain_along_the_growth_percent": -0.16, "mean_bonds_A": {"Hf–O": 2.083}, "mean_B_O_B_angles_degrees": {"in the plane": 147.4, "across the plane": 145.5}, "electronic_permittivity_r2scan": 4.09, "share_of_exact_exchange": 0.245, "orbitals_of_the_edges_r2scan": {"valence": {"O 2p": 0.984, "Hf 5p": 0.007, "Hf 4f": 0.008}, "conduction": {"O 2p": 0.033, "Hf 5d": 0.966}}, "gap_eV": {"r²SCAN": 4.944, "HSE06": 6.05, "dielectric-dependent hybrid": 6.755, "that hybrid with spin–orbit coupling": 6.684}, "structure_before_relaxing_A": {"symbols": ["O", "O", "O", "O", "O", "O", "O", "O", "O", "O", "O", "O", "Hf", "Hf", "Hf", "Hf", "Ca", "Ca", "Ca", "Ca"], "cell": [[5.653, 0.0, 0.0], [0.0, 5.653, 0.0], [0.0, 0.0, 7.966836]], "positions": [[1.271925, 1.554575, -0.199185], [4.098425, 1.271925, 0.199185], [1.554575, 4.381075, -0.199185], [4.381075, 4.098425, 0.199185], [0.282629, 0.0, 1.991709], [2.543871, 2.8265, 1.991709], [1.271925, 1.554575, 4.182603], [4.098425, 1.271925, 3.784233], [1.554575, 4.381075, 4.182603], [4.381075, 4.098425, 3.784233], [-0.282629, 0.0, 5.975127], [3.109129, 2.8265, 5.975127], [0.0, 0.0, 0.0], [2.8265, 2.8265, 0.0], [0.0, 0.0, 3.983418], [2.8265, 2.8265, 3.983418], [2.8265, 0.0, 1.991709], [0.0, 2.8265, 1.991709], [2.8265, 0.0, 5.975127], [0.0, 2.8265, 5.975127]]}, "structure_after_relaxing_A": {"symbols": ["O", "O", "O", "O", "O", "O", "O", "O", "O", "O", "O", "O", "Hf", "Hf", "Hf", "Hf", "Ca", "Ca", "Ca", "Ca"], "cell": [[5.653, 0.0, 0.0], [0.0, 5.653, 0.0], [0.0, 0.0, 7.964548]], "positions": [[1.133898, 1.69113, 7.532854], [3.960398, 1.13537, 0.431694], [1.692602, 4.51763, 7.532854], [4.519102, 3.96187, 0.431694], [0.580915, 0.209729, 1.991137], [2.245585, 3.036229, 1.991137], [1.133898, 1.69113, 4.413969], [3.960398, 1.13537, 3.55058], [1.692602, 4.51763, 4.413969], [4.519102, 3.96187, 3.55058], [5.072085, -0.209729, 5.973411], [3.407415, 2.616771, 5.973411], [0.0, 0.0, 0.0], [2.8265, 2.8265, 0.0], [-0.0, 0.0, 3.982274], [2.8265, 2.8265, 3.982274], [2.884519, -0.253586, 1.991137], [-0.058019, 2.572914, 1.991137], [2.768481, 0.253586, 5.973411], [0.058019, 3.080086, 5.973411]]}}], "superlattice": {"thicknesses_A": {"CaHfO₃": 21.9, "La₀.₅Y₀.₅ScO₃": 26.1}, "atoms_held": [1, 3, 6, 8, 11, 14, 17, 20, 23, 26, 29, 31, 34, 36, 39, 42, 45, 48, 51, 53, 56, 59, 63, 66, 70, 73, 76, 79, 82, 85, 89, 92, 95, 98, 102, 105, 108, 111, 115, 118], "structure_before_relaxing_A": {"symbols": ["O", "O", "O", "O", "O", "O", "O", "O", "O", "O", "O", "O", "O", "O", "O", "O", "O", "O", "O", "O", "O", "O", "O", "O", "O", "O", "O", "O", "O", "O", "O", "O", "O", "Hf", "Hf", "Hf", "Hf", "Hf", "Hf", "Hf", "Hf", "Hf", "Hf", "Hf", "Ca", "Ca", "Ca", "Ca", "Ca", "Ca", "Ca", "Ca", "Ca", "Ca", "Ca", "O", "O", "O", "O", "O", "O", "O", "O", "O", "O", "O", "O", "O", "O", "O", "O", "O", "O", "O", "O", "O", "O", "O", "O", "O", "O", "O", "O", "O", "O", "O", "O", "O", "O", "O", "O", "O", "O", "O", "Sc", "Sc", "Sc", "Sc", "Sc", "Sc", "Sc", "Sc", "Sc", "Sc", "Sc", "Sc", "Sc", "La", "La", "La", "Y", "Y", "Y", "La", "La", "La", "La", "Y", "Y", "Y"], "cell": [[5.653, 0.0, 0.0], [0.0, 5.653, 0.0], [0.0, 0.0, 47.958358]], "positions": [[1.133898, 1.69113, 47.526664], [1.133898, 1.69113, 7.532854], [1.133898, 1.69113, 15.497402], [3.960398, 1.13537, 8.396242], [3.960398, 1.13537, 16.36079], [1.692602, 4.51763, 47.526664], [1.692602, 4.51763, 7.532854], [1.692602, 4.51763, 15.497402], [4.519102, 3.96187, 8.396242], [4.519102, 3.96187, 16.36079], [0.580915, 0.209729, 1.991137], [0.580915, 0.209729, 9.955685], [0.580915, 0.209729, 17.920233], [2.245585, 3.036229, 1.991137], [2.245585, 3.036229, 9.955685], [2.245585, 3.036229, 17.920233], [1.133898, 1.69113, 4.413969], [1.133898, 1.69113, 12.378517], [1.133898, 1.69113, 20.343065], [3.960398, 1.13537, 3.55058], [3.960398, 1.13537, 11.515128], [3.960398, 1.13537, 19.479676], [1.692602, 4.51763, 4.413969], [1.692602, 4.51763, 12.378517], [1.692602, 4.51763, 20.343065], [4.519102, 3.96187, 3.55058], [4.519102, 3.96187, 11.515128], [4.519102, 3.96187, 19.479676], [5.072085, 5.443271, 5.973411], [5.072085, 5.443271, 13.937959], [3.407415, 2.616771, 5.973411], [3.407415, 2.616771, 13.937959], [3.407415, 2.616771, 21.902507], [-0.0, -0.0, -0.0], [-0.0, -0.0, 7.964548], [-0.0, -0.0, 15.929096], [2.8265, 2.8265, 7.964548], [2.8265, 2.8265, 15.929096], [-0.0, -0.0, 3.982274], [-0.0, -0.0, 11.946822], [-0.0, -0.0, 19.91137], [2.8265, 2.8265, 3.982274], [2.8265, 2.8265, 11.946822], [2.8265, 2.8265, 19.91137], [2.884519, 5.399414, 1.991137], [2.884519, 5.399414, 9.955685], [2.884519, 5.399414, 17.920233], [5.594981, 2.572914, 1.991137], [5.594981, 2.572914, 9.955685], [5.594981, 2.572914, 17.920233], [2.768481, 0.253586, 5.973411], [2.768481, 0.253586, 13.937959], [0.058019, 3.080086, 5.973411], [0.058019, 3.080086, 13.937959], [0.058019, 3.080086, 21.902507], [1.106468, 1.728675, 23.386816], [1.106468, 1.728675, 31.404001], [1.106468, 1.728675, 39.421186], [3.967529, 1.140489, 24.341623], [3.967529, 1.140489, 32.358808], [3.967529, 1.140489, 40.375993], [3.967529, 1.140489, 0.43482], [1.685471, 4.512511, 23.471983], [1.685471, 4.512511, 31.489168], [1.685471, 4.512511, 39.506353], [4.546532, 3.924325, 24.42679], [4.546532, 3.924325, 32.443975], [4.546532, 3.924325, 40.46116], [4.546532, 3.924325, 0.519987], [0.558162, 0.320063, 25.911099], [0.558162, 0.320063, 33.928284], [0.558162, 0.320063, 41.945469], [2.11517, 2.987919, 25.911099], [2.11517, 2.987919, 33.928284], [2.11517, 2.987919, 41.945469], [1.106468, 1.728675, 28.435383], [1.106468, 1.728675, 36.452568], [1.106468, 1.728675, 44.469753], [3.967529, 1.140489, 27.480575], [3.967529, 1.140489, 35.49776], [3.967529, 1.140489, 43.514945], [1.685471, 4.512511, 28.350216], [1.685471, 4.512511, 36.367401], [1.685471, 4.512511, 44.384586], [4.546532, 3.924325, 27.395408], [4.546532, 3.924325, 35.412593], [4.546532, 3.924325, 43.429778], [5.094838, 5.332937, 21.902507], [5.094838, 5.332937, 29.919692], [5.094838, 5.332937, 37.936877], [5.094838, 5.332937, 45.954062], [3.53783, 2.665081, 29.919692], [3.53783, 2.665081, 37.936877], [3.53783, 2.665081, 45.954062], [-0.0, -0.0, 23.906803], [-0.0, -0.0, 31.923988], [-0.0, -0.0, 39.941173], [2.8265, 2.8265, 23.906803], [2.8265, 2.8265, 31.923988], [2.8265, 2.8265, 39.941173], [2.8265, 2.8265, 0.0], [-0.0, -0.0, 27.915395], [-0.0, -0.0, 35.93258], [-0.0, -0.0, 43.949765], [2.8265, 2.8265, 27.915395], [2.8265, 2.8265, 35.93258], [2.8265, 2.8265, 43.949765], [2.876827, 5.392063, 25.911099], [2.876827, 5.392063, 33.928284], [2.876827, 5.392063, 41.945469], [5.563016, 2.540312, 25.911099], [5.563016, 2.540312, 33.928284], [5.563016, 2.540312, 41.945469], [2.776173, 0.260937, 21.902507], [2.776173, 0.260937, 29.919692], [2.776173, 0.260937, 37.936877], [2.776173, 0.260937, 45.954062], [0.089984, 3.112688, 29.919692], [0.089984, 3.112688, 37.936877], [0.089984, 3.112688, 45.954062]]}, "structure_after_relaxing_A": {"symbols": ["O", "O", "O", "O", "O", "O", "O", "O", "O", "O", "O", "O", "O", "O", "O", "O", "O", "O", "O", "O", "O", "O", "O", "O", "O", "O", "O", "O", "O", "O", "O", "O", "O", "Hf", "Hf", "Hf", "Hf", "Hf", "Hf", "Hf", "Hf", "Hf", "Hf", "Hf", "Ca", "Ca", "Ca", "Ca", "Ca", "Ca", "Ca", "Ca", "Ca", "Ca", "Ca", "O", "O", "O", "O", "O", "O", "O", "O", "O", "O", "O", "O", "O", "O", "O", "O", "O", "O", "O", "O", "O", "O", "O", "O", "O", "O", "O", "O", "O", "O", "O", "O", "O", "O", "O", "O", "O", "O", "O", "Sc", "Sc", "Sc", "Sc", "Sc", "Sc", "Sc", "Sc", "Sc", "Sc", "Sc", "Sc", "Sc", "La", "La", "La", "Y", "Y", "Y", "La", "La", "La", "La", "Y", "Y", "Y"], "cell": [[5.653, 0.0, 0.0], [0.0, 5.653, 0.0], [0.0, 0.0, 47.958358]], "positions": [[1.084656, 1.664352, 47.426298], [1.133898, 1.69113, 7.532854], [1.134619, 1.692928, 15.486515], [3.960398, 1.13537, 8.396242], [3.963012, 1.138998, 16.361979], [1.596855, 4.430312, 47.454361], [1.692602, 4.51763, 7.532854], [1.695049, 4.521712, 15.499452], [4.519102, 3.96187, 8.396242], [4.520732, 3.963694, 16.347653], [0.588725, 0.224765, 1.986795], [0.580915, 0.209729, 9.955685], [0.584508, 0.229949, 17.909126], [2.24458, 3.046639, 2.00827], [2.245585, 3.036229, 9.955685], [2.235946, 3.029102, 17.905601], [1.136532, 1.692612, 4.421224], [1.133898, 1.69113, 12.378517], [1.140926, 1.691039, 20.362686], [3.967449, 1.1342, 3.545289], [3.960398, 1.13537, 11.515128], [3.9497, 1.128553, 19.500617], [1.698996, 4.525698, 4.412629], [1.692602, 4.51763, 12.378517], [1.708873, 4.538461, 20.278789], [4.528703, 3.966417, 3.554634], [4.519102, 3.96187, 11.515128], [4.495243, 3.989435, 19.413991], [5.073158, 5.445905, 5.974261], [5.072085, 5.443271, 13.937959], [3.409809, 2.615678, 5.977139], [3.407415, 2.616771, 13.937959], [3.403253, 2.697111, 21.879365], [-0.033496, -0.020607, 0.043564], [0.0, 0.0, 7.964548], [0.00054, 0.003604, 15.921795], [2.8265, 2.8265, 7.964548], [2.827151, 2.826552, 15.922328], [0.003082, 0.005091, 3.993206], [0.0, 0.0, 11.946822], [-0.005275, -0.006926, 19.891935], [2.827488, 2.823679, 3.968404], [2.8265, 2.8265, 11.946822], [2.83425, 2.835883, 19.89677], [2.884387, 5.369231, 2.01485], [2.884519, 5.399414, 9.955685], [2.881156, 5.394029, 17.906291], [5.621382, 2.596486, 1.996892], [5.594981, 2.572914, 9.955685], [5.600038, 2.580115, 17.898308], [2.769226, 0.257581, 5.97532], [2.768481, 0.253586, 13.937959], [0.055919, 3.080127, 5.973444], [0.058019, 3.080086, 13.937959], [0.053845, 3.045805, 22.06058], [1.188159, 1.648871, 23.476129], [1.106468, 1.728675, 31.404001], [1.104009, 1.72835, 39.422744], [3.999424, 1.137167, 24.326185], [3.967529, 1.140489, 32.358808], [3.965881, 1.138279, 40.376266], [3.884295, 1.023074, 0.355659], [1.743936, 4.536513, 23.570948], [1.685471, 4.512511, 31.489168], [1.684914, 4.511947, 39.508493], [4.567182, 3.908374, 24.436286], [4.546532, 3.924325, 32.443975], [4.544606, 3.923786, 40.465091], [4.555048, 3.90843, 0.408633], [0.554197, 0.30542, 25.943162], [0.558162, 0.320063, 33.928284], [0.55596, 0.318017, 41.943385], [2.126184, 2.980108, 25.938882], [2.11517, 2.987919, 33.928284], [2.114317, 2.98242, 41.944405], [1.107841, 1.726702, 28.443986], [1.106468, 1.728675, 36.452568], [1.10589, 1.716725, 44.469744], [3.970705, 1.140092, 27.490669], [3.967529, 1.140489, 35.49776], [3.96515, 1.132688, 43.512954], [1.685098, 4.50802, 28.366204], [1.685471, 4.512511, 36.367401], [1.677701, 4.504648, 44.373066], [4.550275, 3.919885, 27.411813], [4.546532, 3.924325, 35.412593], [4.548512, 3.916816, 43.44111], [5.139512, 5.413672, 21.886811], [5.091609, 5.330982, 29.929891], [5.094838, 5.332937, 37.936877], [5.09993, 5.352522, 45.957469], [3.541113, 2.663104, 29.929234], [3.53783, 2.665081, 37.936877], [3.52577, 2.651617, 45.950748], [0.028058, -0.020146, 23.945291], [0.0, 0.0, 31.923988], [-0.001786, -0.000537, 39.937885], [2.816809, 2.816737, 23.946914], [2.8265, 2.8265, 31.923988], [2.825596, 2.824172, 39.940561], [2.844667, 2.810745, 0.038172], [0.000321, -0.004574, 27.931806], [0.0, 0.0, 35.93258], [0.000895, -0.00403, 43.936084], [2.832182, 2.826518, 27.930823], [2.8265, 2.8265, 35.93258], [2.824541, 2.818823, 43.953825], [2.880045, 5.394388, 25.917659], [2.876827, 5.392063, 33.928284], [2.874247, 5.386537, 41.94347], [5.573208, 2.530553, 25.934801], [5.563016, 2.540312, 33.928284], [5.562536, 2.538858, 41.9432], [2.780515, 0.24531, 22.000071], [2.776966, 0.261386, 29.924909], [2.776173, 0.260937, 37.936877], [2.763904, 0.250571, 45.95544], [0.092099, 3.112858, 29.923319], [0.089984, 3.112688, 37.936877], [0.082502, 3.100547, 45.9465]]}}, "run_times": ["r²SCAN relaxation of a strained layer in the DFT code, 4 runs (20 atoms): 39 to 99 s each on 16 vCPUs (AMD EPYC, Intel Xeon).", "r²SCAN bands and permittivity of a strained layer in the DFT code, 2 runs (20 atoms): 69 to 88 s each on 16 vCPUs (AMD EPYC).", "r²SCAN, HSE06, dielectric-dependent hybrid and spin–orbit levels of a strained layer in the DFT code, 2 runs (20 atoms): 141 to 155 s each on 16 vCPUs (AMD EPYC).", "r²SCAN relaxation of the superlattice (120 atoms): 189 s on 16 vCPUs (AMD EPYC)."]}